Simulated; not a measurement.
{"subject": "Diffusion of one V adatom on bare RuAl(110)", "series": ["Adatoms on bare RuAl(110), in which the adatom changes", "V adatoms on bare faces of compounds and semiconductors, in which the substrate changes"], "substrate": "The cell has Al₃₂Ru₃₂ and one adatom, in 11.91 × 10.31 Å at 125°, and is 21.8 Å high. The slab was cut from the bulk crystal, with 4 atomic layers. The lowest 2 are held at the bulk's places. Its lattice constants are r²SCAN+rVV10's. In r²SCAN+rVV10 this slab is slightly lower with weak magnetic moments, which may be an artefact of the functional. The clean slab was relaxed in each semilocal method, also from one random shake, which found nothing lower by over 0.02 eV.", "method": {"rev-vdW-DF2": "Plane-wave PAW in the DFT code, with a cutoff of 420 eV (the middle of a smooth one), 3 × 3 k-points centred on Γ, Gaussian smearing of 0.15 eV extrapolated to zero, and a dipole correction. Spin is collinear, with a free moment. Each site and saddle is converged to 0.03 eV/Å on DFT's own forces, and each saddle's DFT curvature along its path is negative or nearly zero, unless a doubt says otherwise. Forces had an SCF tolerance of 1e-6 eV an atom, which is looser than the default. Each energy had the default, and the program's search for lower electronic states. In a magnetic slab that search keeps the order of the slab's moments.", "r²SCAN+rVV10": "Converged in the same way in the same cell, with a cutoff of 450 eV. rev-vdW-DF2's points didn't give its barriers, so it had a search of its own, from those paths.", "RPBE": "Converged in the same way in the same cell, with a cutoff of 420 eV. Its points began at rev-vdW-DF2's, and it had no search of its own for other sites or paths.", "search": "The learned potential PET-OMat-S v1.0.0, corrected to this case's 16 rev-vdW-DF2 points, proposed the structures. From 9 unlike places it found 2 sites and traced 2 paths between sites. Exchange with the surface's atoms isn't covered. Every energy here is DFT's, but which sites a saddle joins, and the stability of each point in other directions, rest on that corrected potential.", "left_out": "The energies have no zero-point or thermal part, and no spin–orbit coupling. The cell is neutral, and the surface has no defects but those named."}, "known_errors": ["Against 87 measured barriers on flat faces, mostly of metals, r²SCAN+rVV10's median error is 26% (0.08 eV), more often too high than too low, which misses our mark of 20%. Between cases that share an adatom or a substrate and differ by over 0.1 eV, it has the right order in 169 of 186 pairs, with a mean error of 47% of the mean difference. The measurements have errors too, and those of different laboratories sometimes differ severalfold. Only 9 of them aren't on metals (Ge(001), Si(001), TiO2(110), graphene), and there the median error is 31% (0.09 eV), or 26% in PBEsol.", "Against 26 measured adsorption energies of metal atoms, nearly all on metals, r²SCAN+rVV10's median error is 26% (0.53 eV; always guessing the measured median gives 15%), and it binds too strongly in 21. That misses our mark of 10%.", "A harder search from other starts, begun on another potential, was made for 19 random cases of this sort (4 slower ones, on the less symmetric faces above all, had not ended, and may do worse). It changed 1 of 18 barriers by over 0.03 eV (+0.12 eV), and 3 more had a value in only one of the searches. Rearranged structures are only met by chance, and it met one over 0.1 eV below the usual search's lowest in 4 of those cases. In one its lowest site was 0.1 eV (3%) lower.", "Thicker or wider slabs of this sort weren't tried with an adatom."], "meanings": "An adsorption energy is from the clean slab and the free atom, and is negative where the atom binds. A barrier for hopping is the highest saddle on the lowest route that was found from the adatom's lowest site to a copy of it, less that site's energy. A structure counts as rearranged, and not as a site, if an atom of the slab has left its place, or if the adatom lies over 2 Å below where it would touch the slab from above (by covalent radii).", "doubts": ["Some of these results are doubtful; see the notes after them."], "energies_eV": {"barrier for hopping, in the easiest direction": {"rev-vdW-DF2": 1.272, "r²SCAN+rVV10": 0.997, "RPBE": 1.078}, "barrier for hopping, in any other direction": {"rev-vdW-DF2": 1.322, "r²SCAN+rVV10": 0.997, "RPBE": 1.094}, "adsorption energy": {"rev-vdW-DF2": -5.295, "r²SCAN+rVV10": -4.707, "RPBE": -4.496}}, "agreement_between_methods": ["The barrier for hopping spans 0.275 eV among these 3 methods, or 25% of their mean size.", "The adsorption energy spans 0.799 eV among these 3 methods, or 17% of their mean size.", "They agree on the sign of each energy that more than one of them gives."], "rates_per_second": {"about": "At 25, 100, 250 and 400 °C, for crossing one copy of that saddle from the site that its barrier counts from, by transition-state theory with no tunnelling or recrossing. Every method takes rev-vdW-DF2's prefactors, which treat the adatom alone, on a held slab, as a quantum harmonic oscillator. The prefactors haven't been checked against measurements, and an error of 0.1 eV in a barrier changes a rate 49-fold at 25 °C and 5.6-fold at 400 °C.", "hopping, in the easiest direction": {"prefactor": "1.2e13, 1.2e13, 1.2e13, 1.2e13 (from vibrations of 4.5, 5.4 and 9.2 THz at the site, and 2.7 and 7.4 THz across the saddle)", "rev-vdW-DF2": "3.9e-9, 8.0e-5, 6.6e0, 3.5e3", "r²SCAN+rVV10": "1.7e-4, 4.1e-1, 2.9e3, 4.0e5", "RPBE": "7.5e-6, 3.3e-2, 4.9e2, 9.9e4", "fastest_over_slowest": "4.5e4, 5.2e3, 4.5e2, 1.1e2"}, "hopping, in any other direction": {"prefactor": "9.8e12, 9.5e12, 9.2e12, 9.1e12 (from vibrations of 4.5, 5.4 and 9.2 THz at the site, and 3.7 and 6.7 THz across the saddle)", "rev-vdW-DF2": "4.4e-10, 1.3e-5, 1.7e0, 1.2e3", "r²SCAN+rVV10": "1.4e-4, 3.2e-1, 2.3e3, 3.1e5", "RPBE": "3.1e-6, 1.6e-2, 2.7e2, 5.9e4", "fastest_over_slowest": "3.1e5, 2.5e4, 1.4e3, 2.7e2"}}, "routes_in_rev-vdW-DF2": {"barrier for hopping, in the easiest direction": "The route runs along [001]. On the corrected potential the route has 1 move, of 3.0 Å, and advances by (-3.0, 0.0) Å.", "barrier for hopping, in any other direction": "The route runs across [001]. On the corrected potential the route has 2 moves, of 2.6 and 2.6 Å, and advances by (0.0, 4.2) Å."}, "sites_and_saddles_in_rev-vdW-DF2": {"lowest site": {"nearest_neighbours_A": "2 Ru at 2.18", "height_over_the_clean_slab's_outermost_atom_A": 1.57, "most_displaced_atom_of_the_slab": "Al, by 0.11 Å", "adatom's_Bader_charge_e": 0.36, "adatom's_Hirshfeld_moment_muB": 0.0, "change_in_the_work_function_eV": -0.55, "atoms_around_the_adatom_A": "V 0.00 0.00 0.00; Ru 1.49 0.00 -1.60; Ru -1.49 0.00 -1.60; Al 0.00 2.21 -1.53; Al 0.00 -2.21 -1.53; Al 0.00 0.00 -3.75; Al -2.97 2.13 -1.55; Al 2.97 2.13 -1.55; Al -2.97 -2.13 -1.55; Al 2.97 -2.13 -1.55"}, "saddle of the hop in the easiest direction": {"energy_over_the_lowest_site_eV": 1.272, "nearest_neighbours_A": "1 Ru at 2.09", "height_over_the_clean_slab's_outermost_atom_A": 1.83, "most_displaced_atom_of_the_slab": "Al, by 0.07 Å", "adatom's_Bader_charge_e": 0.5, "adatom's_Hirshfeld_moment_muB": 2.14, "cell's_moment_muB": 2.29, "change_in_the_work_function_eV": -0.61, "adatom's_rough_share_of_the_motion_along_the_path": 0.92, "atoms_around_the_adatom_A": "V 0.00 0.00 0.00; Ru 0.00 -0.84 -1.91; Al -1.53 1.34 -1.85; Al 1.53 1.34 -1.85; Ru -2.96 -0.80 -1.83; Ru 2.96 -0.80 -1.83; Al -1.52 -2.93 -1.81; Al 1.52 -2.93 -1.81; Ru 0.00 3.41 -1.84; Ru 0.00 1.27 -3.94"}, "saddle of the hop in another direction": {"energy_over_the_lowest_site_eV": 1.322, "nearest_neighbours_A": "1 Ru at 2.20", "height_over_the_clean_slab's_outermost_atom_A": 1.75, "most_displaced_atom_of_the_slab": "Al, by 0.21 Å", "adatom's_Bader_charge_e": 0.43, "adatom's_Hirshfeld_moment_muB": 2.04, "cell's_moment_muB": 2.27, "change_in_the_work_function_eV": -0.64, "adatom's_rough_share_of_the_motion_along_the_path": 0.75, "atoms_around_the_adatom_A": "V 0.00 0.00 0.00; Ru 0.00 1.41 -1.68; Al -1.67 -0.59 -1.84; Al 1.67 -0.59 -1.84; Ru 0.00 -2.50 -1.67; Ru 3.01 1.57 -1.76; Ru -3.01 1.57 -1.76; Ru 0.00 -0.53 -3.85"}}, "in_the_other_searches": {"r²SCAN+rVV10": {"lowest site": {"nearest_neighbours_A": "2 Ru at 2.20", "size_of_the_adatom's_moment_muB": 1.24}, "saddle of the easiest hop": {"nearest_neighbours_A": "1 Ru at 2.16", "size_of_the_adatom's_moment_muB": 2.7}}}, "clean_surface": {"work_function_eV": {"rev-vdW-DF2": 4.91, "r²SCAN+rVV10": 4.83, "RPBE": 4.59}, "top_layer's_d_band_centre_from_the_Fermi_level_eV": {"rev-vdW-DF2": {"Ru": -0.86}}, "largest_Hirshfeld_moment_of_an_atom_muB": {"rev-vdW-DF2": 0.0, "r²SCAN+rVV10": 0.32, "RPBE": 0.0}}, "free_atom": {"moment_muB": {"rev-vdW-DF2": 5.0, "r²SCAN+rVV10": 5.0, "RPBE": 5.0}, "has_fractional_occupations_in": ["rev-vdW-DF2"], "note": "Each is that method's lowest state, while the real atom has 3 unpaired electrons (by ASE's table)."}, "notes_on_the_results": {"doubts": ["The separate search in r²SCAN+rVV10 gave a lower barrier for hopping in the easiest direction. Its saddle isn't quite rev-vdW-DF2's, so the difference may be a missed path's, and not the functional's.", "The separate search in r²SCAN+rVV10 gave a lower barrier for hopping in any other direction. Its saddle isn't quite rev-vdW-DF2's, so the difference may be a missed path's, and not the functional's.", "For the lowest site, saddle of the hop in the easiest direction and saddle of the hop in another direction, the program warned in r²SCAN+rVV10 that a lower magnetic order may exist.", "The methods give the adatom unlike spins at its lowest site, with 0.0 μB in rev-vdW-DF2, 1.2 μB in r²SCAN+rVV10 and 0.3 μB in RPBE.", "The clean slab is magnetic in r²SCAN+rVV10 (up to 0.32 μB on an atom), but not in rev-vdW-DF2 and RPBE. That magnetism may be an error of the functional, which its values then carry."]}, "run_times": ["r²SCAN+rVV10 relaxation of a clean slab (64 atoms): 1,254 s on 16 vCPUs (AMD EPYC).", "rev-vdW-DF2 relaxation of a clean slab, 2 runs (64 atoms): 90 to 283 s each on 16 vCPUs (AMD EPYC).", "search for sites and paths on the learned potential PET-OMat-S v1.0.0 (65 atoms): 43 s on 8 vCPUs (Intel Xeon).", "rev-vdW-DF2 single points that steer the search in the DFT code, 5 runs (65 atoms): 10 to 20 s each on one H100.", "search for sites and paths on the learned potential PET-OMat-S v1.0.0, corrected to the DFT points so far, 5 runs (65 atoms): 73 to 172 s each on 8 vCPUs (AMD EPYC, Intel Xeon).", "rev-vdW-DF2 points that settle a minimum, and its search for lower states, in the DFT code (65 atoms): 29 s on one H100.", "rev-vdW-DF2 points that settle a saddle, and its search for lower states, in the DFT code, 2 runs (65 atoms): 28 to 34 s each on one H100.", "rev-vdW-DF2 single point of a clean slab, with the search for lower states, in the DFT code (64 atoms): 183 s on 16 vCPUs (AMD EPYC).", "rev-vdW-DF2 states of a free atom in the DFT code (1 atoms): 48 s on 8 vCPUs (AMD EPYC).", "rev-vdW-DF2 single points for the adatom's vibrations in the DFT code, 3 runs (65 atoms): 23 to 29 s each on one H100.", "r²SCAN+rVV10 single point of a clean slab, with the search for lower states, in the DFT code (64 atoms): 363 s on 16 vCPUs (AMD EPYC).", "r²SCAN+rVV10 states of a free atom in the DFT code (1 atoms): 68 s on 8 vCPUs (AMD EPYC).", "r²SCAN+rVV10 points that settle a minimum, and its search for lower states, in the DFT code (65 atoms): 43 s on one H100.", "r²SCAN+rVV10 points that settle a saddle, and its search for lower states, in the DFT code, 2 runs (65 atoms): 56 to 99 s each on one H100.", "r²SCAN+rVV10 single points that steer the search in the DFT code, 3 runs (65 atoms): 21 to 31 s each on one H100.", "RPBE relaxation of a clean slab, 2 runs (64 atoms): 79 to 199 s each on 16 vCPUs (AMD EPYC).", "RPBE single point of a clean slab, with the search for lower states, in the DFT code (64 atoms): 186 s on 16 vCPUs (AMD EPYC).", "RPBE states of a free atom in the DFT code (1 atoms): 31 s on 8 vCPUs (AMD EPYC).", "RPBE points that settle a minimum, and its search for lower states, in the DFT code (65 atoms): 35 s on one H100.", "RPBE points that settle a saddle, and its search for lower states, in the DFT code, 2 runs (65 atoms): 30 to 31 s each on one H100."]}